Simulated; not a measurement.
{"property": "core-level binding energies and their shifts (XPS)", "surface": "bare AlN(10-10)", "species": "Si2Cl6 (hexachlorodisilane), after a reaction on the surface. It is split into Cl4Si2 (bonded to the surface's Al and N) and 2 × Cl (bonded to the surface's Al). Within the adsorbate 2 Si–Cl bonds opened.", "structure_from": "r²SCAN+rVV10 in our DFT code relaxed it, after a search with a learned potential. That search was for the whole adsorbate and met this product on the way, so other products may lie lower, and the barrier to it wasn't calculated. In that functional it lies at -6.41 eV from the clean slab and the free adsorbate.", "series": ["Core levels of the products of the adsorption of Si2Cl6 on the bare nonpolar faces of hexagonal semiconductors, changing the compound"], "slab": "The slab was cut from the bulk crystal, with 4 bilayers and a bare, relaxed back. The lowest 2 are held. Here its cell has 48 Al, 48 N, 2 Si and 6 Cl in all, on 0.93 nm², which makes 1.08 of the added species per nm².", "definition": "A binding energy is the energy that takes one electron out of that atom's core shell, with the other electrons relaxed and the nuclei held, as in the main line of an X-ray photoelectron spectrum (XPS). It counts from the clean face's vacuum level, with the substrate's own lines held where they are on the clean face, as spectra are aligned in practice. A measured spectrum counts from the sample's Fermi level, and so lies several eV lower, so it's the distances between the lines here, the substrate's included, that compare with one. A shift is this line less the other, so that a positive one is a higher binding energy. Its initial-state part is the change in the depth of the shell's Kohn–Sham level without a hole, and its final-state part is the rest, which is negative where the hole is better screened. Satellites, multiplets and vibrations are left out.", "method": "Plane-wave PAW DFT in VASP 6.6.1, in r²SCAN, HSE06 and PBEsol, all on that one structure, with a cutoff of 450 eV, real-space projectors, Gaussian smearing of 0.05 eV, the Γ point, and the Coulomb kernel cut off across the vacuum. The PAW files are Al_GW, N_GW, Si_GW and Cl_GW. Each energy is the difference of two self-consistent total energies, with and without the hole (ΔSCF). The hole is spherical and has no spin, and the rest of the core is frozen. The runs have no spin. The electron leaves the slab. Our own classical correction turns the thin slab, with a hole in every cell, into a thick solid with one hole. It treats the hole as a charge in a layered dielectric (after Komsa and Pasquarello, Phys. Rev. Lett. 110, 095505, 2013), whose permittivity is the slab's own answer to a field in r²SCAN. With a hole the bands' fillings are held, with few or no empty bands, so VASP's warnings of too few bands and of their order are expected. The energy is minimised until a step gains under 3 meV, or for at most 16 steps (twice, if those still gain over 30), in PBEsol from the ground state's orbitals, and then in each other functional from the last one's. That aims at the state which grows out of the ground state, though where the hole pulls an empty level down, electrons can drift into it. Charges are Bader's, from critic2, and count the hole's own. They're only a rough guide to a shift, since a hole makes its atom's basin swell, and the border between two atoms of one element moves easily. So a species' gain of Bader electrons overstates what the hole draws from the slab, most of all where its atom is bonded to the surface. A bond here is a distance within about 0.4 Å of the sum of two covalent radii.", "scale": "The calculation gives only differences, so each functional is made to match one measured line of each element, which no shift depends on: Si 2p3/2 at 107.1 eV in SiH4 gas (our estimate from the 107.3 eV that Ozaki et al., 2016 give for Si 2p, which we take for the doublet's centre); Cl 2p3/2 at 207.39 eV in HCl gas (as given by Beach, 1985); Al 2p3/2 at 72.7 eV from the Fermi level in aluminium (as given by Preobrajenski et al., 2021), with HSE06 made to match r²SCAN on AlCl3 gas instead; N 1s at 405.52 eV in NH3 gas (as given by Jana and Herbert, 2023). ", "known_errors": "Our lab check was on OH, water and small molecules on oxides, half of them on TiO₂. r²SCAN missed 14 measured shifts between two lines of one element in one sample by 0.30 eV on average, or 11% of their mean size (HSE06 by 0.31 eV and PBEsol by 0.29 eV), and by 1.1 at most, and had the right sign in 14 of the 14 of 0.2 eV or more. It missed 4 distances between lines of unlike elements by 0.34 eV on average, or 0.16% (HSE06 by 0.26 eV and PBEsol by 0.53 eV), and by 0.5 at most. That met our own marks. It had no case like this one, with such a species on this sort of substrate, so these values' errors may be larger. The scale of Al is set in a metallic crystal, and carries over to other materials less well. On such scales r²SCAN's binding energies of gases were off from measurements by -0.1 to +0.1 eV for Sn, -1.2 to -0.3 eV for Ti, -1.1 to -0.3 eV for Cr, +0.3 to +0.4 eV for Fe and +0.2 to +0.9 eV for Co (at most 0.3%), and no other element was tested. A distance between such a line and another element's has that error too, and shifts between like compounds should be surer. On the molecules by which we chose the PAW files, r²SCAN's shifts differed on average from those of all-electron PySCF, whose whole core relaxes, by 0.18 eV for Si (7%; 6 molecules; 0.11 eV in the final-state part alone), 0.09 eV for Cl (3%; 7 molecules; 0.03 eV in the final-state part alone), 0.15 eV for Al (6%; 6 molecules; 0.09 eV in the final-state part alone) and 0.04 eV for N (1%; 8 molecules; 0.02 eV in the final-state part alone). In tests on a few insulators and semiconductors, a line moved by 0.03 eV on average and 0.16 at most with the holes twice as far apart, at the same coverage (21 holes, in PBEsol); by 0.03 eV on average and 0.10 at most with a thicker slab (9 holes, in PBEsol); by 0.01 eV on average and 0.08 at most with a finer k-mesh (15 holes, in PBEsol); by 0.03 eV on average and 0.13 at most with a cutoff of 600 eV and exact projectors (9 holes, in r²SCAN). Between our thin slabs of one compound, the distance of the substrate's own lines from each other varies by up to about 0.4 eV (0.7 in SrTiO₃). No shift of a surface species from a free molecule was checked against measurements, and such a one also has the error of the face's vacuum level. The lines are for this coverage, and include the field of the species in the other cells. In three PBEsol tests outside metals, a quarter of the coverage moved a line by 0.14 to 0.37 eV, or 14 to 27% of the species' change to the vacuum level. A line also depends on its structure: bonds 0.02 Å shorter moved one molecule's Hf 4f by 0.22 eV.", "substrate": {"about": "Its own lines are of a hole on one atom near the clean slab's middle, which is only 4 Å under its outermost atoms, moved by their initial-state shifts to the mean of that element's atoms there.", "binding_energy_eV": {"Al 2p3/2": {"r²SCAN": 77.53, "HSE06": 77.4, "PBEsol": 77.48}, "N 1s": {"r²SCAN": 401.11, "HSE06": 401.12, "PBEsol": 401.35}}, "electronic_permittivity_in_the_slab's_middle_in_r²SCAN": 4.3, "change_of_the_vacuum_level_from_the_clean_face's_in_r²SCAN_eV": 0.31}, "lines": [{"line": "Si 2p3/2", "atom": "Si1", "which_is": "Si in Cl4Si2, bonded to 2 Cl and Si, and to N of the surface", "atoms_like_it_with_itself": 2, "bond_lengths_ang": {"Cl": [2.02, 2.18], "Si": [2.36], "surface N": [1.72]}, "height_over_the_clean_face's_outermost_heavy_atom_ang": 1.8, "binding_energy_eV": {"r²SCAN": 107.53, "HSE06": 107.61, "PBEsol": 107.42}, "shifts": [{"from": "free Si2Cl6's Si bonded to 3 Cl and Si", "eV": {"r²SCAN": -1.65, "HSE06": -1.68, "PBEsol": -1.63}, "initial-state_part_in_r²SCAN_eV": -0.38, "final-state_part_in_r²SCAN_eV": -1.27}], "in_r²SCAN": {"bader_charge_without_and_with_the_hole_e": [2.18, 1.45], "species'_gain_of_bader_electrons_with_the_hole": 0.46, "correction_for_the_hole's_images_already_included_eV": 3.66}}, {"line": "Cl 2p3/2", "atom": "Cl2", "which_is": "Cl, bonded to 2 Al of the surface", "atoms_like_it_with_itself": 1, "bond_lengths_ang": {"surface Al": [2.41, 2.45]}, "height_over_the_clean_face's_outermost_heavy_atom_ang": 1.9, "binding_energy_eV": {"r²SCAN": 204.45, "HSE06": 204.39, "PBEsol": 204.47}, "shifts": [{"from": "free Si2Cl6's Cl bonded to Si", "eV": {"r²SCAN": -2.01, "HSE06": -2.07, "PBEsol": -1.95}, "initial-state_part_in_r²SCAN_eV": -0.43, "final-state_part_in_r²SCAN_eV": -1.58}], "in_r²SCAN": {"bader_charge_without_and_with_the_hole_e": [-0.81, -0.08], "species'_gain_of_bader_electrons_with_the_hole": 0.18, "correction_for_the_hole's_images_already_included_eV": 3.61}}, {"line": "Cl 2p3/2", "atom": "Cl3", "which_is": "Cl in Cl4Si2, bonded to Si, and to Al of the surface", "atoms_like_it_with_itself": 2, "bond_lengths_ang": {"Si": [2.15], "surface Al": [2.36]}, "height_over_the_clean_face's_outermost_heavy_atom_ang": 2.1, "binding_energy_eV": {"r²SCAN": 205.53, "HSE06": 205.47, "PBEsol": 205.48}, "shifts": [{"from": "free Si2Cl6's Cl bonded to Si", "eV": {"r²SCAN": -0.93, "HSE06": -0.99, "PBEsol": -0.94}, "initial-state_part_in_r²SCAN_eV": 0.48, "final-state_part_in_r²SCAN_eV": -1.41}], "in_r²SCAN": {"bader_charge_without_and_with_the_hole_e": [-0.79, -0.08], "species'_gain_of_bader_electrons_with_the_hole": 0.2, "range_of_the_like_atoms'_initial-state_shifts_from_this_one_eV": [0.0, 0.09], "correction_for_the_hole's_images_already_included_eV": 3.66}}, {"line": "Cl 2p3/2", "atom": "Cl4", "which_is": "Cl, bonded to Al of the surface", "atoms_like_it_with_itself": 1, "bond_lengths_ang": {"surface Al": [2.17]}, "height_over_the_clean_face's_outermost_heavy_atom_ang": 2.1, "binding_energy_eV": {"r²SCAN": 202.86, "HSE06": 202.77, "PBEsol": 202.94}, "shifts": [{"from": "free Si2Cl6's Cl bonded to Si", "eV": {"r²SCAN": -3.6, "HSE06": -3.7, "PBEsol": -3.48}, "initial-state_part_in_r²SCAN_eV": -2.45, "final-state_part_in_r²SCAN_eV": -1.15}], "in_r²SCAN": {"bader_charge_without_and_with_the_hole_e": [-0.83, -0.02], "species'_gain_of_bader_electrons_with_the_hole": 0.16, "correction_for_the_hole's_images_already_included_eV": 3.66}}, {"line": "Cl 2p3/2", "atom": "Cl5", "which_is": "Cl in Cl4Si2, bonded to Si", "atoms_like_it_with_itself": 2, "bond_lengths_ang": {"Si": [2.02]}, "height_over_the_clean_face's_outermost_heavy_atom_ang": 3.4, "binding_energy_eV": {"r²SCAN": 205.02, "HSE06": 204.98, "PBEsol": 205.01}, "shifts": [{"from": "free Si2Cl6's Cl bonded to Si", "eV": {"r²SCAN": -1.44, "HSE06": -1.48, "PBEsol": -1.41}, "initial-state_part_in_r²SCAN_eV": -0.28, "final-state_part_in_r²SCAN_eV": -1.16}], "in_r²SCAN": {"bader_charge_without_and_with_the_hole_e": [-0.72, 0.02], "species'_gain_of_bader_electrons_with_the_hole": 0.23, "range_of_the_like_atoms'_initial-state_shifts_from_this_one_eV": [0.0, 0.17], "correction_for_the_hole's_images_already_included_eV": 3.84}}, {"line": "Al 2p3/2", "atom": "Al6", "which_is": "surface Al bonded to 3 N, and to Cl of the species", "atoms_like_it_with_itself": 3, "bond_lengths_ang": {"N": [1.78, 1.86, 1.89], "species Cl": [2.36]}, "height_over_the_clean_face's_outermost_heavy_atom_ang": -0.1, "binding_energy_eV": {"r²SCAN": 78.11, "HSE06": 78.01, "PBEsol": 78.02}, "shifts": [{"from": "the substrate's own line", "eV": {"r²SCAN": 0.58, "HSE06": 0.61, "PBEsol": 0.54}, "initial-state_part_in_r²SCAN_eV": 0.48, "final-state_part_in_r²SCAN_eV": 0.1}], "in_r²SCAN": {"bader_charge_without_and_with_the_hole_e": [2.38, 2.6], "range_of_the_like_atoms'_initial-state_shifts_from_this_one_eV": [-0.45, 0.11], "correction_for_the_hole's_images_already_included_eV": 3.45}}, {"line": "Al 2p3/2", "atom": "Al7", "which_is": "surface Al bonded to 3 N, and to Cl of the species", "atoms_like_it_with_itself": 2, "bond_lengths_ang": {"N": [1.84, 1.84, 1.98], "species Cl": [2.45]}, "height_over_the_clean_face's_outermost_heavy_atom_ang": 0.0, "binding_energy_eV": {"r²SCAN": 79.26, "HSE06": 79.2, "PBEsol": 79.09}, "shifts": [{"from": "the substrate's own line", "eV": {"r²SCAN": 1.73, "HSE06": 1.8, "PBEsol": 1.61}, "initial-state_part_in_r²SCAN_eV": 1.69, "final-state_part_in_r²SCAN_eV": 0.04}], "in_r²SCAN": {"bader_charge_without_and_with_the_hole_e": [2.4, 2.53], "range_of_the_like_atoms'_initial-state_shifts_from_this_one_eV": [0.0, 0.05], "correction_for_the_hole's_images_already_included_eV": 3.45}}, {"line": "N 1s", "atom": "N8", "which_is": "surface N bonded to 3 Al, and to Si of the species", "atoms_like_it_with_itself": 2, "bond_lengths_ang": {"Al": [1.95, 1.97, 1.99], "species Si": [1.72]}, "height_over_the_clean_face's_outermost_heavy_atom_ang": 0.2, "binding_energy_eV": {"r²SCAN": 402.71, "HSE06": 402.75, "PBEsol": 402.86}, "shifts": [{"from": "the substrate's own line", "eV": {"r²SCAN": 1.61, "HSE06": 1.63, "PBEsol": 1.5}, "initial-state_part_in_r²SCAN_eV": 1.55, "final-state_part_in_r²SCAN_eV": 0.06}], "in_r²SCAN": {"bader_charge_without_and_with_the_hole_e": [-2.35, -1.77], "correction_for_the_hole's_images_already_included_eV": 3.52}}], "agreement_of_the_functionals": {"shifts_whose_sign_they_agree_on": 8, "shifts_whose_sign_they_disagree_on": 0, "their_mean_span": "0.11 eV, or 7% of the shifts' mean size"}, "clean_face's_top_atoms'_binding_energies_in_r²SCAN_eV": ["N bonded to 3 Al, 0.0 Å deep: 400.17", "Al bonded to 3 N, 0.2 Å deep: 78.31", "Al bonded to 4 N, 0.8 Å deep: 77.14", "N bonded to 4 Al, 0.8 Å deep: 401.69"], "structure": {"about": "In Å, with z along the outward normal. The atoms with lines are numbered, and the rest of the species and the slab's nearest atoms follow.", "cell_ang": [[10.556, 0.0, 0.0], [-4.685, 8.773, 0.0], [0.0, 0.0, 23.0]], "atoms": ["Si1 0.00 0.00 0.00", "Cl2 0.28 -3.04 0.06", "Cl3 -3.46 0.52 0.33", "Cl4 4.14 -1.12 0.31", "Cl5 1.20 -0.24 1.60", "Al6 -3.75 1.23 -1.90", "Al7 1.46 -1.99 -1.81", "N8 -2.16 -1.66 -1.66", "Si -2.09 -1.09 -0.03", "Cl -0.44 2.11 0.30", "Cl -2.70 -2.43 1.37", "N 0.55 -0.24 -1.61", "N -4.55 2.82 -1.88", "N 0.34 -3.06 -2.80", "N 3.05 -1.61 -2.63", "N -4.75 -0.17 -2.60", "N -1.99 1.27 -2.61", "Al -1.10 -0.38 -2.68", "Al -1.18 -3.36 -1.83", "Al -3.91 -1.86 -2.59", "Al 4.10 -0.30 -1.70", "Al -1.00 2.72 -1.91", "Al -6.19 2.52 -2.60", "N -1.85 4.28 -1.88", "Al -3.45 4.01 -2.68", "Al -0.70 5.50 -2.59", "Al -5.05 0.37 -4.43", "Al -2.30 1.84 -4.47", "N -2.36 -4.53 -2.61", "Al 2.79 -1.10 -4.44", "Al 0.06 -2.55 -4.54", "N -4.91 -3.16 -1.85", "N -3.55 -2.32 -4.42", "N -0.84 -0.88 -4.44", "Al 1.68 1.09 -2.60"]}, "run_times": ["the ground state of a slab in VASP, in PBEsol and then r²SCAN and then HSE06, with its answer to a field (104 atoms): 593 s on 16 vCPUs (AMD EPYC).", "a core hole of a slab in VASP, in PBEsol and then r²SCAN and then HSE06, 8 runs (104 atoms): 303 to 620 s each on 16 vCPUs (AMD EPYC, Intel Xeon)."]}